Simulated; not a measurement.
{"defect": "a dangling bond on N, backed by two Si", "passivant": "S in place of the N", "place": "3.7 Å into the amorphous Si₄O₅N₂ from interface 2, Si(001) under Si₄O₅N₂", "stack": "Si₄O₅N₂ on Si(001)", "series": ["one dangling bond's passivants (at H146, a dangling bond on N, backed by two Si) in a stack of Si₄O₅N₂ on Si(001), by the passivant", "S in place of the N on the dangling bonds in a stack of Si₄O₅N₂ on Si(001)"], "model": "The clean cell has 236 atoms and is 11.5 × 11.5 Å in the plane. It repeats 18 Å of Si and 11 Å of amorphous Si₄O₅N₂, with no vacuum. In the plane the Si has r²SCAN's lattice constant (a = 5.444 Å). The film is one small, fully bonded network of about 2.4 g/cm³, which stands in for the glass. The channel's atoms with one, two and three bonds to O or N number 4, 4 and 1 at interface 1, and 4, 5 and 3 at interface 2. The cell is one of 48 networks that were annealed by switching bonds under a model of springs, with six H atoms on chosen sorts of site. The learned potential PET-MAD relaxed the lowest, and r²SCAN chose among eight for a low energy, a clean gap, a small field in the channel and a usual density. The cell was aged until 47 anneals and pushes with PET-MAD proposed nothing that r²SCAN put 0.01 eV lower. r²SCAN then relaxed its atoms and its period. A real interface has many local structures, and this is only one.", "method": "Plane-wave PAW DFT in our DFT code, with waves that fade out about a cutoff of 510 eV and end at 561, the one k-point (¼, ¼, ¼) and 0.01 eV of Gaussian smearing. The meta-GGA r²SCAN and the screened hybrid HSE06 each relaxed all the atoms, at a fixed lattice. The learned potential PET-MAD, which knows no charge, relaxed 11 starts of the bare defect and 14 with the passivant, and proposed their forms. Rough neutral single points, and then the relaxed states' orbitals, suggested which charges could be stable with the Fermi level between about -1.6 and 2.7 eV on HSE06's scale below. No charge past ±4 was tried, nor past ±2 in a cell that differs from the clean one only by an O atom or an added H. r²SCAN relaxed the likeliest forms, and any that were built by rule, with the charge 0 or −1 when bare and 0 with the passivant. HSE06 relaxed the lowest of them, and further starts. Each charge's lowest state was then solved again with a free spin and a search for lower electronic states. A charge counts only if it stays at the defect, and its periodic images are removed by this study's own solution of Komsa and Pasquarello's model for layered dielectrics. The single points are only of the charges that HSE06 holds. So small a cell can't show a shallow level. A layer's band edges are calculated apart, in the same functional on a k-mesh, and lined up by the potential at its inner atoms. They are the bulk material's, and lack a thin layer's confinement, though a monolayer's are those of the lone sheet. A crystal's have r²SCAN's shift from spin–orbit coupling, which nothing else has, and a glass's lie in the tails of its bands. No energy has vibrations or temperature.", "known_errors": "Against 10 measured activation energies of H₂'s reaction with dangling bonds and of the H's loss, with zero-point terms, HSE06 was 0.35 eV off on average (16% of their size). That missed our marks, but beat predicting no change between like cases. The others' mean misses were: HISS 0.36 eV (17%), r²SCAN 0.39 eV (18%). At the Si and Ge of a channel, its barriers counted from H₂ in the gas were on average 0.33 eV too low (21%), and its energies to free an H atom 0.48 eV too high (18%). Some of the measured barriers count from H₂ dissolved in the oxide, which could move that first error by 0.1 eV (6%) either way. Those are all in Si, SiGe, SiC or SiO₂, and no other material's, passivant's or step's energy was checked. r²SCAN's anharmonic X–H stretches were on average 2.6% from 12 measured ones, some of them on free surfaces. That failed our check, as it did no better between like cases than predicting no change. Against 10 measured levels of dangling bonds at Si and SiC under SiO₂, HSE06 was 0.58 eV off on average (28% of the gap). That failed our check, as it did no better between like cases than predicting no change. On Si its +1/0 levels were on average 0.31 eV too low (28%), and its 0/−1 levels 0.13 eV too high (12%). On SiC those of a C adatom over a second-layer C, which may not be the measured centre, were 2.01 eV too high (62%). Against 46 measured levels of main-group defects in bulk crystals, placed in the middle of such stacks' channels, HSE06 gave a value for 43, and was 0.13 eV off on average (7% of the gap). That missed our marks, but beat predicting no change between like cases. Against 24 measured levels of transition metals placed likewise, HSE06 was 0.18 eV off on average (13% of the gap). That passed our check. Against 9 measured levels in insulators, which are less surely assigned, HSE06 gave a value for 7, and was 0.54 eV off on average (8% of the insulator's calculated gap), mostly too low. That missed our marks, but beat predicting no change between like cases. Against 36 measured valence offsets at insulators, HSE06 was 0.73 eV off on average (36% of their size), mostly too low. That missed our marks, but beat predicting no change between like cases. HSE06's isotropic hyperfine couplings were a median of 22% from 9 measured ones. That missed our marks, but beat predicting no change between like cases. A 4×4 k-mesh moved r²SCAN's formation energies of seven defects by up to 0.03 eV (about 1%) in a stack on Si that is 12 Å wide, and a Si vacancy's by 0.18 eV (about 5%) in one of 11 Å. The search for forms had one round unless the method says two, and it can miss a lower one, above all in a glass. After one round, a harder search put some charge over 0.1 eV lower in r²SCAN in 18 of 70 random defects, by 0.55 eV on average (19% of those formation energies) and up to 1.3. After two, a third round did so in 8 of 50 others, by 0.47 eV on average (23% of those formation energies) and up to 1.0. A state with fewer than two unpaired electrons had our DFT code's light search for lower electronic states, and its standard one lowered none of 180 such states. In 139 defects, VASP's r²SCAN levels on the same structures differed by 0.02 eV on average (0.8% of the first layer's HSE06 gap). In 73 cases drawn at random, a wider search from another seed found a passivated form over 0.1 eV lower in r²SCAN for 21, by up to 3.44 eV (74% of its binding energy). In 69 cases, VASP's r²SCAN binding energy on the same structures differed by 0.03 eV on average (0.5%).", "notes": ["Bare: The defect may have further levels in its own layer's wider gap, since a charge whose orbital lies in the bands of Si can't be kept on it here.", "Bare: At a level outside the gap of Si, one of the two charges would in time give its carrier to those bands. It stays at the defect here, since this thin cell's gap is wider or its own atoms hold it.", "With the passivant: No other charge was run, as no form had an orbital at the defect that could take one in that range. This cell can't show a shallow level.", "With the passivant: The defect may have further levels in its own layer's wider gap, since a charge whose orbital lies in the bands of Si can't be kept on it here."], "conventions": "Edges, levels and orbitals count from each functional's own valence edge of Si, where that layer comes nearest to the bare defect. A built-in field makes that edge vary with depth, which moves any energy that changes the charge. A binding energy is what it takes to remove the passivant, and a reaction energy is negative where passivation gives energy off. A solid element has its r²SCAN structure, a dense k-mesh, and no spin unless it's Cr, Mn, Fe, Co or Ni. An energy at an edge or at mid-gap has the Fermi level there in Si, and each defect in its lowest held charge. Atoms keep their numbers in the clean stack, added ones follow those, and z runs across the layers. Each near atom is at its periodic image nearest the defect, so a bond may cross the cell's edge. An IAO charge is an atom's charge in our DFT code's intrinsic atomic orbitals.", "band_edges_eV": {"HSE06": {"Si": {"valence": 0.0, "conduction": 1.13}, "amorphous Si₄O₅N₂": {"valence": -2.33, "conduction": 3.67}}, "HISS": {"Si": {"valence": 0.0, "conduction": 1.41}, "amorphous Si₄O₅N₂": {"valence": -2.66, "conduction": 4.2}}, "TASK": {"Si": {"valence": 0.0, "conduction": 1.0}, "amorphous Si₄O₅N₂": {"valence": -2.24, "conduction": 4.38}}, "r²SCAN": {"Si": {"valence": 0.0, "conduction": 0.76}, "amorphous Si₄O₅N₂": {"valence": -1.93, "conduction": 3.11}}, "G₀W₀ from HSE06, in the bulk crystal, on HSE06's scale, with no like correction to the defect's levels": {"known_error": "G₀W₀'s edges aren't shown to be better than the hybrids'. It has no vertex terms or vibrations, its gap of Si is 1.41 eV, or 26% over the 1.12 measured at room temperature, and a start from r²SCAN made seven crystals' gaps 6 to 15% narrower.", "Si": {"valence": -0.55, "conduction": 0.86}}}, "reaction_energy_at_mid-gap_eV": {"exchanging atoms with orthorhombic S₈ and N₂ molecules": {"HSE06": -1.34, "HISS": -1.45, "r²SCAN": -1.1}}, "effect on the gap of Si": {"bare, it has the charge −1 across the gap, as a fixed charge or an ionised acceptor; with the passivant, it is neutral across the gap": ["HSE06", "r²SCAN"], "bare, it has a deep level in the gap; with the passivant, it is neutral across the gap": ["HISS"]}, "lowest_held_charges_as_the_Fermi_level_rises_through_that_gap": {"bare": {"HSE06": ["−1"], "HISS": ["0", "−1"], "TASK": ["−1"], "r²SCAN": ["−1"]}, "passivated": {"HSE06": ["0"], "HISS": ["0"], "r²SCAN": ["0"]}}, "charge_transition_levels_eV": {"bare": {"0/−1": {"HSE06": -0.05, "HISS": 0.26, "TASK": -0.59}}, "passivated": "No deep level was found."}, "agreement_of_the_functionals": {"all_give_the_reaction_with_the_elements_one_sign": true, "all_give_one_effect_on_the_gap": false}, "bare_at_mid-gap_in_HSE06": [{"charge": "−1", "net_spin_moment_mu_B": 0, "atoms": [{"atom": "N145", "bonds_angstrom": {"Si151": 1.63, "Si153": 1.634}, "bond_angles_degrees": [115.7], "iao_charge": -1.2, "iao_charge_in_the_clean_stack": -1.07}], "largest_move_of_a_host_atom_angstrom": {"within 5 Å": 0.13, "beyond": 0.05}, "localised_orbitals": [{"eV": -0.84, "spin": "both", "filling": 1.0, "share_on_the_near_atoms": 0.45, "largest_shares": {"N145": 0.29}}, {"eV": -0.41, "spin": "both", "filling": 1.0, "share_on_the_near_atoms": 0.9, "largest_shares": {"N145": 0.64}}], "included_correction_for_periodic_images_eV": 0.15}], "passivated_in_HSE06": [{"charge": "0", "net_spin_moment_mu_B": 0, "atoms": [{"atom": "S237", "bonds_angstrom": {"Si153": 2.1, "Si151": 2.115}, "bond_angles_degrees": [95.2], "iao_charge": -0.43}], "new_bonds_angstrom": {"Si151–S237": 2.12, "Si153–S237": 2.1}, "largest_move_of_a_host_atom_angstrom": {"within 5 Å": 0.12, "beyond": 0.13}, "localised_orbitals": [{"eV": -2.14, "spin": "both", "filling": 1.0, "share_on_the_near_atoms": 0.59, "largest_shares": {"S237": 0.43}}], "included_correction_for_periodic_images_eV": 0.0, "near_atoms_angstrom": {"S237": [0.0, 0.0, 0.0], "Si153": [-1.47, 0.58, 1.38], "Si151": [1.32, 1.59, 0.44], "O235": [2.63, 1.09, -0.37], "O217": [-2.54, 1.52, 0.58], "N130": [-2.09, -0.86, 2.05], "O221": [-0.82, 1.47, 2.58], "O227": [1.6, -0.35, -2.64], "N123": [1.74, 1.62, 2.08], "N124": [0.7, 3.22, 0.08], "O196": [1.02, 2.19, -2.28], "O190": [-1.49, 2.89, -1.45], "Si161": [0.1, 3.28, -1.53], "Si156": [-1.09, -1.79, 3.15], "O189": [0.9, -2.84, -2.38], "Si154": [2.17, -1.84, -2.57], "Si179": [1.94, 1.15, -3.11]}}], "run_times": ["r²SCAN relaxation in our DFT code, 6 runs (235 to 236 atoms): 56 to 401 s each on 16 vCPUs (AMD EPYC, Intel Xeon).", "search of the defect's forms with the learned potential PET-MAD, 2 runs (235 atoms): 128 to 154 s each on 16 vCPUs (AMD EPYC, Intel Xeon).", "r²SCAN single point with a search for lower states in our DFT code, 3 runs (235 to 236 atoms): 86 to 290 s each on 16 vCPUs (AMD EPYC, Intel Xeon).", "r²SCAN rough single points on the proposed forms in our DFT code, 3 runs (235 atoms): 49 to 87 s each on 16 vCPUs (AMD EPYC, Intel Xeon).", "HSE06 relaxation in our DFT code, 3 runs (235 to 236 atoms): 190 to 267 s each on 16 vCPUs (AMD EPYC).", "HSE06 single point with a search for lower states in our DFT code, 3 runs (235 to 236 atoms): 29 to 43 s each on one H200.", "HSE06 relaxation in our DFT code, 2 runs (235 atoms): 23 to 35 s each on one H200.", "HISS single point with a search for lower states in our DFT code, 3 runs (235 to 236 atoms): 46 to 60 s each on one H200.", "TASK single point with a search for lower states in our DFT code, 3 runs (235 to 236 atoms): 90 to 492 s each on 16 vCPUs (AMD EPYC).", "HSE06 single point with a search for lower states in our DFT code (235 atoms): 693 s on 32 vCPUs (AMD EPYC).", "HISS single point with a search for lower states in our DFT code (235 atoms): 518 s on 32 vCPUs (AMD EPYC)."]}